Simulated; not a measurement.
{"formula": "La2Ni2Pd5In", "space_group": "P4/mbm", "property": "Bader charges", "method": {"name": "r²SCAN, with Bader's analysis of the density", "program": "our DFT code", "known_error": "In our tests on over 100 crystals, our DFT code's and VASP's mean charges of an element differed by 0.01 e in the median, and by about 0.3 e at most, in perchlorates, where our DFT code's match a calculation with all the electrons."}, "notes": ["A Bader charge is not an oxidation state: in a salt it's usually smaller, and in an alloy it also counts how the atoms share the space.", "Our own script averages the atoms' charges, and gives any maximum of the density on a bond between two like atoms of a non-metal or metalloid to those atoms.", "Electrons between the atoms, as in an electride, count as an atom's unless the density has a maximum there."], "values": {"mean_charges_e": {"La": 1.47, "Ni": -0.19, "Pd": -0.59, "In": 0.38}, "mean_basin_volumes_Å3": {"La": 19.5, "Ni": 12.6, "Pd": 19.0, "In": 18.9}}, "structure": {"cell": {"a": 9.381, "c": 4.043}, "sites": [["La", "4g", 0.1717, 0.6717, 0], ["Ni", "4g", 0.3731, 0.8731, 0], ["Pd", "2c", 0, 0.5, 0.5], ["Pd", "8j", 0.0701, 0.2081, 0.5], ["In", "2a", 0, 0, 0]], "relaxed_in": "r²SCAN", "starting_structure": "a calculated one from the Alexandria database"}, "ground_state": {"method": "r²SCAN", "program": "our DFT code", "energy_above_hull_meV_per_atom": 23, "magnetic_order": "none"}, "run_times": {"this_property": ["Our DFT code, r²SCAN single point with Bader charges (20 atoms, 252 k-points): 24 s on 16 vCPUs (Intel Xeon)."]}}